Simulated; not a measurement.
{"material": "amorphous Bi₇₀Nb₃₀ oxide", "family": "optical oxide films and glasses", "design": {"base": "Bi", "second": "Nb", "second_percent": 30, "third": null, "third_percent": 0, "fourth": null, "fourth_percent": 0}, "nominal_atomic_percent": {"Bi": 25.0, "Nb": 10.71, "O": 64.29}, "method": "One cell of this glass, which learned potentials quenched from the melt and DFT then relaxed. One cell's values scatter about the glass's. Springs kept the hot anions from pairing. So fast a quench leaves more disorder than a real glass has, and the composition may really crystallise or unmix. VASP then calculated the cells in r²SCAN+rVV10 at one k-point, without spin. A cell counts as relaxed if no force is over 0.15 eV/Å. A learned potential proposes how the ions follow a strain or a field, and directions in which it slides are pinned. That can leave one cell's modulus a fifth too high. The moduli are Voigt's averages, an upper bound. Neighbours are counted within 1.32 times the cation's usual distance to its three nearest anions, and their means are over the cations. The mean bond length averages each kind of bond's median. The formation energy is from the elements' crystals and molecules, whose runs had their own cutoff and k-meshes, with no correction. The electrons' responses are plain r²SCAN's. ε∞ and the Born charges are from our DFT code, by perturbation theory on a 3×3×3 mesh, and the ions' part of κ from its r²SCAN+rVV10 forces at one k-point. For the charges and the ions' part, our DFT code first relaxed each cell's atoms and volume again, in r²SCAN+rVV10. ε∞, the other values and any relaxed structure shown are of the cells as VASP had relaxed them. The spectrum is VASP's, of independent electrons on a 2×2×2 mesh, with the empty bands raised by HSE06's shift. Tauc's line is fitted where α is 30,000 to 200,000 per cm, and no gap is given where it ends well below the cells' lowest transitions. The index is at 633 nm, from our DFT code's ε∞, with that spectrum's dispersion.", "check_against_measurements": {"summary": "Against measurements on dense films and bulk glasses of oxides and oxynitrides, this method's mean error, and its root-mean-square error in a change, were: density 1% low and 5% (45 cases); Young's modulus 18% low and 21% (29 cases); index 1% high and 3% (34 cases); dielectric constant κ 3% low and 37% (76 cases); Tauc gap 13% low and 23% (31 cases, and 1 with no value). Over amorphous materials of all sorts, they were 1% high and 2% for 50 bond lengths, and 1% high and 13% for 53 coordination numbers. No formation energy or thermal conductivity was compared. Those cases had ε∞, the Born charges and the forces from VASP, so the index and κ with our DFT code's haven't been compared with measurements.", "properties": {"density": {"bar": "met", "least_change_taken_as_resolved": "12%"}, "Young's modulus": {"bar": "missed, with an error in a change of 21% (23% among films), against a bar of 11% and 64% for predicting no change", "least_change_taken_as_resolved": "26%"}, "refractive index": {"bar": "missed, with an error in a change of 4.1% among films, against a bar of 3.5% and 19% for predicting no change", "least_change_taken_as_resolved": "7%"}, "dielectric constant κ": {"bar": "missed, with an error in a change of 37% (45% among films), against a bar of 15% and 90% for predicting no change", "least_change_taken_as_resolved": "57%"}, "Tauc gap": {"bar": "missed, with an error in a change of 23%, against a bar of 9% and 39% for predicting no change", "least_change_taken_as_resolved": "26%"}, "mean bond length": {"bar": "missed, with an error in a change of 2.7% among films, against a bar of 2% and 22% for predicting no change", "least_change_taken_as_resolved": "4%"}, "mean coordination number": {"bar": "missed, with an error in a change of 13% (15% among films), against a bar of 10% and 69% for predicting no change", "least_change_taken_as_resolved": "17%"}}}, "atoms_in_the_cell": {"Bi": 25, "Nb": 11, "O": 65}, "density_g_per_cm3": 7.482, "youngs_modulus_gpa": null, "mean_coordination": 5.556, "mean_bond_length_angstrom": 2.216, "formation_energy_ev_per_atom": -1.932, "static_dielectric_constant": 30.298, "refractive_index": 2.363, "tauc_gap_ev": 3.533, "bulk_modulus_gpa": null, "shear_modulus_gpa": null, "electronic_dielectric_constant": 5.216, "hse06_gap_between_levels_at_gamma_ev": 3.673, "failures": [], "structure_from_the_learned_potential": {"cubic_cell_side_angstrom": 12.05, "positions_angstrom": {"Bi": [[7.113, 5.014, 1.142], [8.952, 8.054, 2.398], [9.63, 8.593, 10.328], [1.491, 8.318, 9.788], [6.832, 11.483, 3.178], [5.701, 5.937, 6.167], [3.841, 11.083, 0.842], [5.588, 8.118, 10.303], [11.747, 2.538, 8.946], [2.331, 6.017, 5.374], [9.163, 1.953, 3.25], [11.291, 6.263, 7.335], [5.39, 8.021, 2.279], [3.808, 3.254, 3.673], [3.57, 9.741, 4.673], [10.617, 11.383, 1.018], [8.3, 2.89, 7.036], [3.632, 5.014, 0.309], [9.131, 12.027, 9.395], [5.984, 1.858, 11.613], [11.801, 6.172, 11.887], [11.396, 10.011, 4.209], [11.932, 4.546, 3.472], [3.81, 1.57, 9.194], [8.594, 9.068, 6.233]], "Nb": [[0.893, 0.894, 2.717], [8.795, 5.476, 4.889], [11.581, 1.144, 5.526], [10.613, 2.813, 0.157], [8.636, 5.164, 10.224], [5.853, 10.846, 7.568], [11.515, 10.166, 7.748], [2.144, 5.071, 8.761], [7.252, 10.629, 0.075], [5.707, 4.506, 9.465], [1.136, 8.725, 1.532]], "O": [[7.07, 4.1, 11.111], [7.037, 4.758, 5.076], [3.927, 5.581, 9.381], [1.347, 6.818, 7.956], [9.769, 1.749, 5.428], [1.684, 8.919, 3.326], [2.787, 9.072, 0.735], [10.675, 8.821, 6.423], [9.449, 6.551, 9.267], [5.819, 2.337, 9.422], [2.015, 3.412, 9.548], [9.294, 9.788, 8.61], [7.193, 6.803, 2.784], [4.588, 3.953, 1.88], [5.397, 6.226, 0.408], [6.596, 6.212, 9.675], [10.415, 1.362, 11.07], [1.217, 11.396, 1.757], [12.044, 4.6, 8.422], [9.866, 6.655, 3.838], [9.573, 4.609, 6.394], [7.133, 1.524, 3.562], [10.137, 4.093, 10.639], [7.074, 9.348, 1.864], [11.567, 1.666, 1.451], [4.453, 11.75, 8.34], [11.999, 4.173, 0.563], [4.479, 10.405, 2.896], [2.399, 1.902, 2.46], [5.491, 4.309, 7.606], [0.867, 6.825, 1.562], [0.347, 8.623, 11.637], [11.075, 11.409, 6.127], [4.54, 3.721, 11.012], [1.214, 10.041, 7.554], [1.07, 0.266, 4.546], [7.835, 4.185, 8.759], [0.31, 1.931, 6.958], [11.286, 9.402, 1.96], [0.154, 5.49, 5.404], [10.888, 11.897, 3.276], [2.068, 4.56, 3.733], [1.408, 6.215, 10.534], [8.532, 6.087, 11.977], [5.977, 11.91, 1.266], [7.022, 12.025, 10.905], [7.416, 8.885, 10.978], [9.717, 2.05, 8.29], [11.246, 11.64, 8.901], [8.156, 7.044, 5.981], [4.74, 8.038, 4.395], [11.967, 2.459, 4.014], [4.306, 5.14, 4.83], [2.577, 4.655, 6.987], [8.479, 11.5, 1.59], [4.142, 0.864, 11.129], [9.18, 9.439, 4.086], [11.597, 8.586, 9.049], [7.409, 11.816, 7.649], [9.189, 10.574, 11.412], [5.33, 9.891, 11.865], [9.05, 3.055, 1.035], [5.415, 10.576, 5.781], [5.964, 9.165, 8.421], [9.289, 4.076, 3.665]]}}, "structure_relaxed_by_dft": {"cubic_cell_side_angstrom": 11.737, "positions_angstrom": {"Bi": [[6.973, 4.817, 1.11], [8.426, 8.025, 2.345], [9.394, 8.331, 10.158], [1.795, 8.238, 9.138], [6.241, 11.021, 3.441], [5.519, 5.722, 6.178], [3.702, 10.804, 0.871], [5.409, 7.744, 10.105], [11.515, 2.452, 8.677], [2.281, 6.199, 5.04], [8.739, 1.728, 3.102], [10.824, 6.027, 6.927], [4.831, 7.44, 2.595], [3.818, 3.328, 3.644], [3.016, 9.945, 4.786], [10.363, 11.007, 0.992], [8.044, 2.815, 6.625], [3.455, 4.967, 0.351], [8.849, 0.105, 9.173], [5.71, 1.854, 11.498], [11.635, 6.011, 11.321], [10.962, 9.56, 4.125], [11.654, 4.487, 3.202], [3.556, 1.343, 9.02], [8.189, 8.797, 6.252]], "Nb": [[1.029, 0.879, 2.575], [8.392, 5.415, 4.463], [11.387, 1.089, 5.285], [10.39, 2.749, 0.092], [8.422, 5.015, 9.846], [5.642, 10.498, 7.518], [11.209, 9.882, 7.615], [2.209, 4.98, 8.298], [6.994, 10.338, 0.104], [5.534, 4.249, 9.188], [1.204, 8.553, 1.501]], "O": [[6.909, 3.863, 10.81], [6.764, 4.428, 5.108], [3.97, 5.537, 8.965], [1.528, 6.777, 7.523], [9.558, 1.659, 5.154], [1.41, 8.858, 3.498], [3.155, 8.539, 1.435], [10.328, 8.513, 6.331], [9.212, 6.399, 8.867], [5.55, 2.114, 9.276], [2.164, 3.294, 9.059], [9.136, 9.531, 8.406], [7.136, 6.342, 3.022], [4.646, 3.874, 1.791], [5.271, 6.169, 0.282], [6.511, 5.971, 9.368], [10.151, 1.28, 10.752], [1.237, 10.982, 1.649], [0.129, 4.544, 8.112], [9.688, 6.589, 3.753], [9.34, 4.545, 6.052], [6.742, 1.418, 3.689], [10.012, 3.988, 10.236], [6.349, 8.906, 2.087], [11.378, 1.668, 1.368], [4.224, 11.038, 8.555], [0.12, 4.098, 0.418], [4.026, 10.889, 3.161], [2.535, 1.842, 2.269], [5.257, 3.868, 7.378], [0.821, 6.69, 1.451], [1.017, 8.871, 11.42], [10.932, 11.042, 5.968], [4.327, 3.661, 10.725], [1.294, 9.694, 7.406], [1.261, 0.234, 4.396], [7.604, 3.953, 8.459], [0.457, 1.868, 6.706], [10.895, 9.034, 1.829], [0.211, 5.381, 5.12], [10.691, 11.591, 3.235], [2.094, 4.64, 3.34], [1.665, 6.093, 10.157], [8.41, 5.906, 11.594], [5.787, 11.548, 1.328], [6.91, 0.095, 10.724], [7.259, 8.518, 10.863], [9.552, 2.024, 7.945], [11.033, 11.394, 8.681], [7.722, 6.78, 5.872], [4.176, 8.173, 4.512], [0.111, 2.409, 3.843], [4.33, 5.391, 4.376], [2.747, 4.675, 6.519], [8.238, 10.708, 1.666], [3.802, 0.882, 11.061], [8.622, 9.238, 4.099], [11.441, 8.367, 8.983], [7.124, 11.583, 7.545], [8.96, 10.339, 11.018], [5.175, 9.71, 11.374], [8.804, 2.987, 0.935], [5.104, 10.564, 5.746], [6.006, 8.744, 8.108], [8.86, 3.899, 3.426]]}}, "notes_on_the_results": {"why_null": "Values of youngs_modulus_gpa, bulk_modulus_gpa and shear_modulus_gpa that aren't known to be sound are left out."}, "run_times": ["r²SCAN response to a field in our DFT code, 8 runs (100 to 101 atoms): 32 to 42 s each on one H100.", "r²SCAN+rVV10 relaxation in our DFT code, 4 runs (100 to 101 atoms): 96 to 406 s each on 8 vCPUs (AMD EPYC, Intel Xeon).", "r²SCAN+rVV10 force constants in our DFT code, along moves proposed by the learned potential PET-MAD-S 1.6, 4 runs (100 to 101 atoms): 153 to 498 s each on 8 vCPUs (AMD EPYC, Intel Xeon)."]}